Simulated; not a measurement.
{"formula": "BaSnF6", "space_group": "R-3", "property": "electronic permittivity and Born charges", "method": {"name": "HSE06 perturbation theory, with the ions held, on the structure from r²SCAN", "program": "dft", "known_error": "In our tests of HSE06 on 19 crystals without moments, the electronic permittivity was typically 2% from the measured one, and at worst 35% too low."}, "notes": ["The indices and the reflectance, at normal incidence, hold well below the gap and above the vibrations, and the polarisability is by Clausius and Mossotti's relation. A single permittivity is a mean over directions, and the single index and the reflectance follow from the mean electronic permittivity. The principal indices are listed lowest first, and the birefringence is their spread.", "Tensors have x along a and y in the plane of a and b, and a Born tensor is that of the atom at its site's listed position, with a row for each direction of the field.", "The structure's stability wasn't tested in HSE06.", "The values leave out spin–orbit coupling.", "The remaining notes are on the crystal's structure and ground state.", "The gap of a halide in r²SCAN is typically 25 to 35% too narrow, by our tests."], "values": {"electronic_permittivity": 2.26, "refractive_index": 1.5, "principal_refractive_indices": [1.496, 1.496, 1.523], "birefringence": 0.028, "reflectance_below_the_gap": 0.041, "electronic_polarisability_Å3_per_formula_unit": 8.28, "electronic_permittivity_tensor": [[2.24, 0, 0], [0, 2.24, 0], [0, 0, 2.32]], "born_charges_e": [{"site": "Ba", "mean": 2.71, "tensor": [[2.74, -0.06, 0], [0.06, 2.74, 0], [0, 0, 2.65]]}, {"site": "Sn", "mean": 3.78, "tensor": [[3.66, 0.09, 0], [-0.09, 3.66, 0], [0, 0, 4.02]]}, {"site": "F", "mean": -1.08, "tensor": [[-0.75, 0.06, 0.06], [0.07, -1.38, -0.21], [0.04, -0.2, -1.11]]}]}, "structure": {"cell": {"a": 7.405, "c": 7.383}, "sites": [["Ba", "3a", 0, 0, 0], ["Sn", "3b", 0, 0, 0.5], ["F", "18f", 0.0668, 0.2346, 0.6656]], "relaxed_in": "r²SCAN", "starting_structure": "a calculated one from the Materials Project"}, "ground_state": {"method": "r²SCAN", "program": "dft", "energy_above_hull_meV_per_atom": 0, "magnetic_order": "none"}, "run_times": {"this_property": ["HSE06 single point (8 atoms, 3×3×3 k-mesh): 8 s on 16 vCPUs (AMD EPYC).", "HSE06 DFPT permittivity and Born charges with their ground state (8 atoms, 3×3×3 k-mesh, 4×4×4 k-mesh for the field's response in a reduced basis, 3×3×3 k-mesh for the exact exchange in that response): 13 min on 16 vCPUs (AMD EPYC).", "Together these used 3.4 vCPU-hours."]}}